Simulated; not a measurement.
{"formula": "GaAl3P4", "space_group": "P-43m", "property": "a dopant's or impurity's charge states, levels and formation energy", "of": {"defect": "As on Al's site"}, "series": ["Guests on Al's site in GaAl3P4 (P-43m)", "As on Al's site in different crystals"], "results": {"r²SCAN": {"method": {"name": "r²SCAN supercell at one k-point, searched from several starting structures in PBEsol, corrected for its size, and set against HSE06's band edges, with the energies of the states that are stable or nearly so from a larger supercell of 96 atoms", "program": "VASP 6.6.1 for the supercells and the alignment of the band edges, and our DFT code for the host's permittivities, gap in HSE06 and competing phases, with our own scripts for the search, the relaxations and the size correction", "known_error": "As it's run here, against 16 measured levels of s and p elements on a site (12 in Si or Ge), this method was 0.09 eV off on average, or 7% of the gap (34% at worst), where guessing mid-gap is 31% off. That passed our mark. It gave no value for 2 more. The tests of the method as it's run here weren't blind: the calculation, and our rules for which values count, were refined after results on those cases had been seen, though nothing was fitted to them. Formation energies were checked only for 8 interstitial 3d metals in Si, and were 0.43 eV (16%) from measured ones on average, and mostly too low.", "formation_energies": "They are VASP's, all shifted by under 0.01 eV, which is our DFT code's difference from it on single points at a charge of +1, each with its own elements. That is because VASP's PAW files here are lighter."}, "values": {"host_band_gap_in_HSE06_eV": 2.31, "stable_charges": [2, 1, 0], "transition_levels": [{"charges": "+2/+1", "above_valence_band_eV": 0.9, "below_conduction_band_eV": 1.41}, {"charges": "+1/0", "above_valence_band_eV": 1.42, "below_conduction_band_eV": 0.89}], "formation_energy_with_fermi_level_at_valence_band_top_eV": {"+2": -0.55, "+1": 0.35, "0": 1.77, "-1": 4.25, "-2": 6.74}, "formation_energy_with_fermi_level_in_mid_gap_eV": 1.51, "growth_for_these_energies": {"favours_the_defect": "most", "chemical_potentials_from_elements_at_0_K_eV": {"As": 0.0, "Al": -1.49}, "in_equilibrium_with": ["elemental As", "elemental P", "solid AlP from the Materials Project"]}, "unpaired_electrons": {"+2": 0, "+1": 1, "0": 0}}, "bader_charges": {"method": "Bader's partition of r²SCAN's density in our DFT code, on VASP's structures and spins, in units of e. They are usually much smaller than formal charges.", "by_the_cell's_charge": {"+2": {"guest": 0.28, "atom_that_it_replaces": 2.21, "nearest_neighbours": [{"element": "P", "count": 4, "mean_charge": -1.15, "in_the_perfect_crystal": -1.89}]}, "+1": {"guest": 0.34, "atom_that_it_replaces": 2.21, "nearest_neighbours": [{"element": "P", "count": 4, "mean_charge": -1.3, "in_the_perfect_crystal": -1.89}]}, "0": {"guest": 0.39, "atom_that_it_replaces": 2.21, "nearest_neighbours": [{"element": "P", "count": 4, "mean_charge": -1.44, "in_the_perfect_crystal": -1.89}]}}}, "second_code": {"method": "Our DFT code repeated the stable states in r²SCAN as single points on VASP's structures and spins, with its own PAW files and its own energies of the elements. It then searched each for a lower electronic state, with the spin free and the atoms held. The structures, the band edges, any change in a larger supercell and any hydrogen-like estimate are taken from the first calculation, so those aren't checked.", "levels_above_valence_band": {"(+2/+1)": {"VASP_eV": 0.9, "dft_eV": 0.91, "difference_as_percent_of_the_gap": 0.6}, "(+1/0)": {"VASP_eV": 1.42, "dft_eV": 1.42, "difference_as_percent_of_the_gap": 0.3}}, "formation_energy_from_the_elements_in_mid_gap": {"VASP_eV": 3.0, "dft_eV": 3.0, "difference_as_percent": 0.1}, "search_by_charge": {"+2": "It found no state more than 0.05 eV lower.", "+1": "It found no state more than 0.05 eV lower.", "0": "It found no state more than 0.05 eV lower."}}, "g0w0": {"method": "Our DFT code ran G₀W₀ from r²SCAN, without spin–orbit coupling, on the host's own cell, with a k-mesh of 3×3×3, and on the defect's closed shells, with the supercell's 48 sites and one k-point. A closed shell's quasiparticle gives the level with the atoms held, and our own code corrects that for the cell's size, taking its charge as a point. VASP's energy of the relaxation that follows is added where an electron leaves, and subtracted where one arrives. A level that takes several electrons at once is the mean of its steps. These levels weren't converged in the cell's size or checked against measurements, and a d or f level can depend strongly on the functional from which G₀W₀ starts.", "host's_gap_eV": 2.62, "levels": {"(+2/+1)": {"r²SCAN's_level_as_percent_of_HSE06's_gap": 39, "G₀W₀'s_level_above_its_valence_band_eV": 1.09, "as_percent_of_its_gap": 42, "steps": [{"from_charge": 2, "to_charge": 1, "G₀W₀'s_level_with_the_atoms_held_eV": 1.35, "r²SCAN's_relaxation_energy_eV": 0.22, "change_in_a_larger_supercell_eV": -0.03}]}, "(+1/0)": {"r²SCAN's_level_as_percent_of_HSE06's_gap": 61, "G₀W₀'s_level_above_its_valence_band_eV": 1.55, "as_percent_of_its_gap": 59, "steps": [{"from_charge": 0, "to_charge": 1, "G₀W₀'s_level_with_the_atoms_held_eV": 1.4, "r²SCAN's_relaxation_energy_eV": 0.15, "change_in_a_larger_supercell_eV": 0.01}]}}}}, "HSE06": {"method": {"name": "HSE06 supercell at one k-point, with the atoms relaxed from where r²SCAN left them after a search in PBEsol, and corrected for its size, with r²SCAN's changes of energy in a larger supercell of 96 atoms", "program": "Our DFT code, after the semilocal runs in VASP 6.6.1, with our own scripts for the search, the relaxations and the size correction", "known_error": "As it's run here, against 18 measured levels of s and p elements on a site (13 in Si or Ge), this method was 0.08 eV off on average, or 9% of the gap (36% at worst), and mostly too high, where guessing mid-gap is 32% off. That passed our mark. The tests of the method as it's run here weren't blind: the calculation, and our rules for which values count, were refined after results on those cases had been seen, though nothing was fitted to them."}, "values": {"host_band_gap_eV": 2.31, "stable_charges": [2, 1, 0], "transition_levels": [{"charges": "+2/+1", "above_valence_band_eV": 0.99, "below_conduction_band_eV": 1.32}, {"charges": "+1/0", "above_valence_band_eV": 1.44, "below_conduction_band_eV": 0.87}], "capture_of_a_carrier": {"charge_before": 2, "captures": "electron", "zero_phonon_line_eV": 1.32, "relaxation_energy_eV": 0.23, "mean_phonon_energy_meV": 42, "huang_rhys_factor": 5.5, "classical_barrier_to_nonradiative_capture_eV": 1.25, "emission_peak_if_radiative_eV": 1.08, "emission_width_at_300_K_eV": 0.29}}}, "DD-RSH-CAM": {"method": {"name": "DD-RSH-CAM supercell at one k-point, with the atoms relaxed from where r²SCAN left them after a search in PBEsol, and corrected for its size, with r²SCAN's changes of energy in a larger supercell of 96 atoms", "program": "Our DFT code, after the semilocal runs in VASP 6.6.1, with our own scripts for the search, the relaxations and the size correction", "known_error": "As it's run here, against 16 measured levels of s and p elements on a site (13 in Si or Ge), this method was 0.10 eV off on average, or 10% of the gap (42% at worst), and mostly too high, where guessing mid-gap is 31% off. That passed our mark. It gave no value for 2 more. The tests of the method as it's run here weren't blind: the calculation, and our rules for which values count, were refined after results on those cases had been seen, though nothing was fitted to them."}, "values": {"host_band_gap_eV": 2.46, "stable_charges": [2, 1, 0], "transition_levels": [{"charges": "+2/+1", "above_valence_band_eV": 1.13, "below_conduction_band_eV": 1.33}, {"charges": "+1/0", "above_valence_band_eV": 1.57, "below_conduction_band_eV": 0.89}], "capture_of_a_carrier": {"charge_before": 2, "captures": "electron", "zero_phonon_line_eV": 1.33, "relaxation_energy_eV": 0.23, "mean_phonon_energy_meV": 42, "huang_rhys_factor": 5.4, "classical_barrier_to_nonradiative_capture_eV": 1.35, "emission_peak_if_radiative_eV": 1.11, "emission_width_at_300_K_eV": 0.28}}}}, "formation_energy_from_the_elements_in_mid_gap": {"about": "The guest comes from its element at 0 K, and any atom that it replaces returns to its own, so no compound limits their chemical potentials. The Fermi level is in the middle of HSE06's gap, and each method has its own lowest charge there. The elements have r²SCAN's structures and magnetic orders in each method, but for weak moments and moves worth under 0.05 eV, and any change that r²SCAN found in a larger supercell is added in each. Unless it's noted otherwise, the r²SCAN and rev-vdW-DF2 values are VASP's, shifted by our DFT code's difference from it on single points in r²SCAN. The HSE06 value comes from the same code and supercells as its levels, with no dispersion forces. The rev-vdW-DF2 value comes from single points in VASP on r²SCAN's structures and spins, at each charge within 0.5 eV of the lowest in r²SCAN. HSE06's and rev-vdW-DF2's formation energies haven't been checked against measurements.", "r²SCAN": {"program": "VASP, shifted towards our DFT code", "charge": 1, "energy_eV": 3.0}, "HSE06": {"program": "our DFT code", "charge": 1, "energy_eV": 3.06, "by_charge_with_fermi_level_at_valence_band_top_eV": {"+2": 0.92, "+1": 1.91, "0": 3.35}}, "rev-vdW-DF2": {"program": "VASP, shifted towards our DFT code", "charge": 1, "energy_eV": 2.76}, "agreement": {"on_the_sign": "they agree", "spread_eV": 0.3, "spread_as_percent_of_the_mean_size": 10}}, "explaining_quantities": {"about": "These are for the first supercell, and the charges that came out stable, except those whose energy is only an estimate. Each functional relaxes from the last one's structure, and stops once it's predicted to gain under 8 meV more (16 in r²SCAN, after its first step), so distances may be a few hundredths of an Å off its own minimum, or still the last one's. One k-point can split bonds that should be equal, by as much as 6% for a soft centre in a narrow gap, and so a splitting of that size doesn't show a real distortion. A guest's move off its site may be false too. Orbitals are Kohn–Sham ones at the supercell's one k-point, which misses the band edges, and count from that functional's own valence-band top with no correction for the cell's charge, so they aren't transition levels. The nearest atoms needn't all be bonded.", "host_band_edges_on_r²SCAN's_structure_with_the_mean_potentials_aligned": {"r²SCAN": {"valence_band_top_eV": 0.0, "conduction_band_bottom_eV": 1.94}, "HSE06": {"valence_band_top_eV": -0.29, "conduction_band_bottom_eV": 2.02}}, "host_static_permittivity_in_r²SCAN_principal_values": [10.0, 10.0, 10.0], "r²SCAN": {"moments_and_shares": "within VASP's atomic spheres", "nearest_atoms_of_the_replaced_atom_Å": {"P": [2.37, 2.37, 2.37, 2.37]}, "by_charge": {"+2": {"no_atom_moved_in_this_functional": true, "nearest_atoms_Å": {"P": [2.36, 2.36, 2.36, 2.36]}, "guest_off_its_site_Å": 0.0, "largest_move_of_a_host_atom_Å": 0.07, "the_cell's_moment_μB": 0, "highest_filled_orbital": {"eV": -0.62, "percent_on_the_guest": 0}, "lowest_empty_orbital": {"eV": 1.2, "percent_on_the_guest": 25}}, "+1": {"no_atom_moved_in_this_functional": true, "nearest_atoms_Å": {"P": [2.43, 2.43, 2.43, 2.43]}, "guest_off_its_site_Å": 0.0, "largest_move_of_a_host_atom_Å": 0.07, "the_cell's_moment_μB": 1, "moment_on_the_guest_μB": 0.08, "highest_filled_orbital": {"eV": 0.97, "percent_on_the_guest": 23}, "lowest_empty_orbital": {"eV": 1.39, "percent_on_the_guest": 23}}, "0": {"no_atom_moved_in_this_functional": true, "nearest_atoms_Å": {"P": [2.49, 2.49, 2.49, 2.51]}, "guest_off_its_site_Å": 0.01, "largest_move_of_a_host_atom_Å": 0.14, "the_cell's_moment_μB": 0, "highest_filled_orbital": {"eV": 1.21, "percent_on_the_guest": 22}, "lowest_empty_orbital": {"eV": 2.17, "percent_on_the_guest": 18}}}}, "HSE06": {"moments_and_shares": "Hirshfeld's and Voronoi's, in our DFT code", "nearest_atoms_of_the_replaced_atom_Å": {"P": [2.37, 2.37, 2.37, 2.37]}, "by_charge": {"+2": {"nearest_atoms_Å": {"P": [2.34, 2.34, 2.35, 2.35]}, "guest_off_its_site_Å": 0.02, "largest_move_of_a_host_atom_Å": 0.07, "the_cell's_moment_μB": 0, "highest_filled_orbital": {"eV": -0.66, "percent_on_the_guest": 0}, "lowest_empty_orbital": {"eV": 1.76, "percent_on_the_guest": 13}}, "+1": {"no_atom_moved_in_this_functional": true, "nearest_atoms_Å": {"P": [2.43, 2.43, 2.43, 2.43]}, "guest_off_its_site_Å": 0.0, "largest_move_of_a_host_atom_Å": 0.07, "the_cell's_moment_μB": 1, "moment_on_the_guest_μB": 0.1, "highest_filled_orbital": {"eV": 1.13, "percent_on_the_guest": 13}, "lowest_empty_orbital": {"eV": 1.85, "percent_on_the_guest": 12}}, "0": {"no_atom_moved_in_this_functional": true, "nearest_atoms_Å": {"P": [2.49, 2.49, 2.49, 2.51]}, "guest_off_its_site_Å": 0.01, "largest_move_of_a_host_atom_Å": 0.14, "the_cell's_moment_μB": 0, "highest_filled_orbital": {"eV": 1.32, "percent_on_the_guest": 12}, "lowest_empty_orbital": {"eV": 2.57, "percent_on_the_guest": 9}}}}, "DD-RSH-CAM": {"moments_and_shares": "Hirshfeld's and Voronoi's, in our DFT code", "nearest_atoms_of_the_replaced_atom_Å": {"P": [2.37, 2.37, 2.37, 2.37]}, "by_charge": {"+2": {"nearest_atoms_Å": {"P": [2.34, 2.34, 2.34, 2.35]}, "guest_off_its_site_Å": 0.01, "largest_move_of_a_host_atom_Å": 0.07, "the_cell's_moment_μB": 0, "highest_filled_orbital": {"eV": -0.66, "percent_on_the_guest": 0}, "lowest_empty_orbital": {"eV": 1.99, "percent_on_the_guest": 12}}, "+1": {"no_atom_moved_in_this_functional": true, "nearest_atoms_Å": {"P": [2.43, 2.43, 2.43, 2.43]}, "guest_off_its_site_Å": 0.0, "largest_move_of_a_host_atom_Å": 0.07, "the_cell's_moment_μB": 1, "moment_on_the_guest_μB": 0.1, "highest_filled_orbital": {"eV": 1.16, "percent_on_the_guest": 12}, "lowest_empty_orbital": {"eV": 2.07, "percent_on_the_guest": 12}}, "0": {"no_atom_moved_in_this_functional": true, "nearest_atoms_Å": {"P": [2.49, 2.49, 2.49, 2.5]}, "guest_off_its_site_Å": 0.01, "largest_move_of_a_host_atom_Å": 0.14, "the_cell's_moment_μB": 0, "highest_filled_orbital": {"eV": 1.34, "percent_on_the_guest": 12}, "lowest_empty_orbital": {"eV": 2.74, "percent_on_the_guest": 9}}}}}, "structure": {"host": {"relaxed_in": "r²SCAN", "relaxed_by": "our DFT code", "cell": {"a": 5.473}, "sites": [["Ga", "1a", 0, 0, 0], ["Al", "3c", 0, 0.5, 0.5], ["P", "4e", 0.2502, 0.2502, 0.2502]], "starting_structure": "an ordered model of a disordered alloy, made by putting other elements into a structure from the Materials Project or the Crystallography Open Database and relaxing it with the learned potential PET-OMat"}, "defect_in_r²SCAN": {"supercell_vectors_Å": [[-5.473, -5.473, 5.473], [-5.473, 5.473, 5.473], [-5.473, 0.0, -10.945]], "the_16_nearest_atoms_from_the_guest_by_charge_Å": {"+2": [["P", -1.36, -1.35, 1.37], ["P", -1.36, 1.36, -1.36], ["P", 1.36, 1.36, 1.36], ["P", 1.37, -1.36, -1.37], ["Al", -2.75, -2.73, -0.07], ["Ga", 0.07, -2.74, 2.75], ["Ga", -0.06, -2.74, -2.75], ["Al", 2.75, -2.74, 0.06], ["Al", -2.76, 2.75, 0.05], ["Al", -2.75, 0.06, 2.76], ["Al", 2.76, -0.05, 2.75], ["Al", -2.76, -0.06, -2.75], ["Al", 2.76, 2.75, -0.05], ["Ga", -0.04, 2.75, 2.76], ["Al", 2.76, 0.06, -2.76], ["Ga", 0.04, 2.75, -2.76]], "+1": [["P", -1.4, -1.4, 1.4], ["P", 1.4, -1.41, -1.4], ["P", -1.41, 1.4, -1.4], ["P", 1.41, 1.41, 1.4], ["Al", -2.75, -2.75, -0.04], ["Ga", 0.04, -2.75, 2.75], ["Al", 2.76, -2.74, 0.04], ["Al", -2.75, 0.03, 2.75], ["Ga", -0.04, -2.75, -2.75], ["Al", 2.75, 0.03, -2.75], ["Al", -2.76, -0.03, -2.75], ["Ga", 0.03, 2.75, -2.76], ["Al", 2.76, 2.75, -0.03], ["Al", -2.76, 2.75, 0.02], ["Al", 2.76, -0.03, 2.75], ["Ga", -0.02, 2.76, 2.76]], "0": [["P", 1.43, -1.45, -1.44], ["P", -1.44, -1.46, 1.42], ["P", -1.44, 1.43, -1.44], ["P", 1.45, 1.45, 1.44], ["Al", -2.75, 0.0, 2.73], ["Al", 2.75, 0.0, -2.75], ["Ga", -0.01, 2.75, 2.75], ["Ga", 0.01, 2.75, -2.76], ["Al", 2.76, 0.0, 2.75], ["Ga", 0.02, -2.76, 2.75], ["Al", -2.76, 2.75, 0.0], ["Al", 2.76, -2.76, 0.0], ["Al", 2.76, 2.76, -0.01], ["Al", -2.76, -0.01, -2.76], ["Ga", -0.02, -2.76, -2.77], ["Al", -2.76, -2.76, -0.02]]}}}, "notes": {"on all the methods": ["Charges from +2 to −2 were calculated, in a supercell of 48 atoms whose images lie 9.5 Å apart. There, at one mean-value k-point, away from Γ, VASP relaxed 64 defect structures with PBEsol, and then, with r²SCAN, the best at each charge that the defect held. A relaxation stops, often at its first step in the second functional, once it is predicted to gain under 4 meV more in the first or 8 meV in the second (16 after its first step), and that gain is counted. One that runs out of steps may have up to 50 meV left. The size correction (after Kumagai and Oba) uses a static permittivity of 10.0. Of the structures in PBEsol, 44 began from random distortions, at charges of +2, +1, 0, −1 and −2. Where PBEsol left other forms near the best there, the lowest few were relaxed in r²SCAN too. Last, three in PBEsol began from the best structure of a nearby charge. That stage found no clearly lower state that is counted.", "Only the nearest neighbours are listed, so longer bonds may be left out.", "Every value leaves out spin–orbit coupling, which in r²SCAN narrows the host's gap by 0.02 eV (1%).", "The host was relaxed with its symmetry kept. On a coarser k-mesh that both codes took, VASP's gap with the supercell's PAW files differs from our DFT code's in HSE06 by +0.003 eV (+0.1%), and in DD-RSH-CAM by +0.009 eV (+0.4%).", "DD-RSH-CAM's share of exact exchange comes from the electronic permittivity in r²SCAN, and wasn't made self-consistent. Fitted to the screening in the random-phase approximation on r²SCAN's bands, its inverse range is 1.24 Å⁻¹.", "The search can still miss a lower structure. In 91 settled defects of a random sample, twelve further random starting structures at each charge that they held lowered the least energy at some Fermi level by over 0.1 eV in 11, in r²SCAN's first supercell. The median of those falls was 0.4 eV (17% of the gap), and the largest 1.9 eV. Counting unstable charges too, 27 of 424 states fell by over 0.1 eV. This record's values include no such further random structures.", "To scale any error here, 0.1 eV is 4.3% of this crystal's gap in HSE06. The tests and other runs of ours that the methods' notes cite mostly used earlier builds of the programs."], "on r²SCAN": ["Aligned by the mean electrostatic potential, HSE06's valence-band top lies 0.29 eV below r²SCAN's, and its conduction-band bottom 0.08 eV above r²SCAN's, whose gap is 1.94 eV with the supercell's settings. Unless it is said below, a deep level stays put while those edges move, so its depth changes by that edge's shift.", "With r²SCAN, VASP also relaxed the states that are stable or nearly so in a larger supercell, of 96 atoms whose images lie 13.4 Å apart, and corrected them likewise. That changed their energies by +0.02 eV at +2, −0.02 eV at +1, −0.01 eV at 0 and 0.00 eV at −1. The results include those changes, while the structures and the relaxation that follows a capture are the first cell's. Any other charge takes the change of the nearest one that was repeated.", "No negative state was found to be stable in the gap (though the crossing (0/−1) lies only 0.17 eV inside the conduction band).", "At a charge of +2, it has 4 P at 2.36 Å, where Al had 4 P at 2.37 Å. At a charge of +1, with one unpaired electron and 81% of the atoms' spin on four P and one As, it has 4 P at 2.43 Å, where Al had 4 P at 2.37 Å. At a charge of 0, it has 4 P at 2.50 Å, where Al had 4 P at 2.37 Å.", "At a charge of −2 it or the atoms near it can rearrange, but the best such structure that was found misses being stable by 0.36 eV where it comes nearest: it has 3 P at 2.45 to 2.52 Å, where Al had 4 P at 2.37 Å (of which 1 P is now 3.11 Å away), and lies 0.8 Å off the site.", "These energies put the crystal 3 meV per atom above its competing phases of other formulas, which is within the functional's error, so it is taken as level with them, which narrows the chemical potentials' range or fixes them.", "Of that relaxation, 0.04 eV is the correction for the cell's size, mostly for the ions' polarisation beyond it. The motion and its forces are only those within the cell. By the forces that set off that motion, the phonons' mean energy is 40 meV, and so the Huang–Rhys factor is 5.6. That makes the band 0.22 eV wide at half its height in the cold, and 0.28 eV at 300 K. The two states' parabolas cross 1.6 eV up, which is the classical barrier to capture without light. Any error in HSE06's gap passes into these energies. Stiff modes rule the phonons' mean energy, so the Huang–Rhys factor is a lower bound. In our tests of an earlier version of this method in GaN, emission peaks were 0.15 to 0.9 eV too low, or 4 to 26% of its gap.", "With the Fermi level less than 0.27 eV above the valence-band top its energy is below zero, so it would form until it had pushed the Fermi level back.", "The chemical potentials rest on energies at 0 K in r²SCAN, by our DFT code, of the elements, the host and any competing phases, each relaxed within its symmetry and searched for lower magnetic states in small cells. Those phases were picked from lists of known and predicted crystals by earlier calculations and learned potentials' estimates, so one may have been missed. Unmeasured cells that seem to be only the host with a little of the guest weren't counted."], "on HSE06": ["Our DFT code then relaxed the perfect cell and five of the defect's structures in HSE06, on the same lattice. The perfect cell's atoms hardly moved. The valence-band top and the gap of 2.31 eV are HSE06's by our DFT code for the crystal's own cell, whose atoms were relaxed likewise, but on a k-mesh and with its symmetry kept. That hardly changed the gap.", "At each structure's end our DFT code searched for a lower electronic state, with the net spin free. The atoms were held in that search, so it can miss a state that is lower only once they have moved. For the states that count it found none more than 0.03 eV lower.", "With r²SCAN, VASP also relaxed the states that are stable or nearly so in a larger supercell, of 96 atoms whose images lie 13.4 Å apart, and corrected them likewise. That changed their energies by +0.02 eV at +2, −0.02 eV at +1, −0.01 eV at 0 and 0.00 eV at −1. HSE06 wasn't run in that cell, and its energies at those charges are given the same changes. Any other charge takes the change of the nearest one that was repeated.", "As the Fermi level rises through the gap, the defect's charge goes from +2 to +1, then 0. (+2/+1) lies 0.99 eV above the valence-band top and 1.32 eV below the conduction-band bottom. (+1/0) lies 1.44 eV above the valence-band top and 0.87 eV below the conduction-band bottom. No negative state was found to be stable in the gap (though the crossing (0/−1) lies only 0.19 eV inside the conduction band).", "Counting from the valence-band top, the study from r²SCAN's energies, in the same gap, has (+2/+1) at 0.90 eV; (+1/0) at 1.42 eV.", "At a charge of +2, it has 4 P at 2.35 Å, where Al had 4 P at 2.37 Å. At a charge of +1, with one unpaired electron and 67% of the atoms' spin on four P and one As, it has 4 P at 2.43 Å, where Al had 4 P at 2.37 Å. At a charge of 0, it has 4 P at 2.50 Å, where Al had 4 P at 2.37 Å.", "At a charge of −2 it can rearrange, but the best such structure that was found misses being stable by 0.31 eV where it comes nearest: it has 3 P at 2.44 to 2.53 Å, where Al had 4 P at 2.37 Å (of which 1 P is now 3.10 Å away), and lies 0.8 Å off the site.", "The defect's own relaxation in HSE06 gained 0.01 eV at +2, 0.00 eV at +1, 0.00 eV at 0, 0.01 eV at −1 and 0.01 eV at −2.", "At a charge of +2 the defect can capture an electron from the conduction-band bottom, which frees 1.32 eV. The atoms then move, by 1.2 amu^½ Å in mass-weighted distance, and give 0.23 eV to phonons, so the emission peaks at 1.08 eV. Of that relaxation, 0.04 eV is the correction for the cell's size, mostly for the ions' polarisation beyond it. The motion and its forces are only those within the cell. By the forces that set off that motion, the phonons' mean energy is 42 meV, and so the Huang–Rhys factor is 5.5. That makes the band 0.23 eV wide at half its height in the cold, and 0.29 eV at 300 K. The two states' parabolas cross 1.3 eV up, which is the classical barrier to capture without light. Any error in HSE06's gap passes into these energies. Stiff modes rule the phonons' mean energy, so the Huang–Rhys factor is a lower bound. This hybrid's light, as it's calculated here, wasn't checked against measurement."], "on DD-RSH-CAM": ["Our DFT code then relaxed the perfect cell and five of the defect's structures in DD-RSH-CAM, on the same lattice. The perfect cell's atoms moved by up to 0.01 Å, which gained 0.01 eV, and the defect's structures were given the same moves beforehand. The valence-band top and the gap of 2.46 eV are DD-RSH-CAM's by our DFT code for the crystal's own cell, whose atoms were relaxed likewise, but on a k-mesh and with its symmetry kept. That widened the gap by 0.01 eV. DD-RSH-CAM's share of exact exchange falls from 100% at short range to 13% at long range, which is the inverse of the crystal's electronic permittivity, and is half way between at 0.4 Å.", "At each structure's end our DFT code searched for a lower electronic state, with the net spin free. The atoms were held in that search, so it can miss a state that is lower only once they have moved. For the states that count it found none more than 0.03 eV lower.", "With r²SCAN, VASP also relaxed the states that are stable or nearly so in a larger supercell, of 96 atoms whose images lie 13.4 Å apart, and corrected them likewise. That changed their energies by +0.02 eV at +2, −0.02 eV at +1, −0.01 eV at 0 and 0.00 eV at −1. DD-RSH-CAM wasn't run in that cell, and its energies at those charges are given the same changes. Any other charge takes the change of the nearest one that was repeated.", "No negative state was found to be stable in the gap (though the crossing (0/−1) lies only 0.11 eV inside the conduction band).", "Counting from the valence-band top, the study from r²SCAN's energies, in HSE06's gap of 2.3 eV, has (+2/+1) at 0.90 eV; (+1/0) at 1.42 eV.", "At a charge of +2, it has 4 P at 2.34 Å, where Al had 4 P at 2.37 Å. At a charge of +1, with one unpaired electron and 66% of the atoms' spin on four P and one As, it has 4 P at 2.43 Å, where Al had 4 P at 2.37 Å. At a charge of 0, it has 4 P at 2.49 Å, where Al had 4 P at 2.37 Å.", "At a charge of −2 it can rearrange, but the best such structure that was found misses being stable by 0.19 eV where it comes nearest: it has 3 P at 2.44 to 2.52 Å, where Al had 4 P at 2.37 Å (of which 1 P is now 3.08 Å away), and lies 0.8 Å off the site.", "The defect's own relaxation in DD-RSH-CAM gained 0.01 eV at +2, 0.00 eV at +1, 0.00 eV at 0, 0.01 eV at −1 and 0.01 eV at −2.", "At a charge of +2 the defect can capture an electron from the conduction-band bottom, which frees 1.33 eV. The atoms then move, by 1.2 amu^½ Å in mass-weighted distance, and give 0.23 eV to phonons, so the emission peaks at 1.11 eV. Of that relaxation, 0.04 eV is the correction for the cell's size, mostly for the ions' polarisation beyond it. The motion and its forces are only those within the cell. By the forces that set off that motion, the phonons' mean energy is 42 meV, and so the Huang–Rhys factor is 5.4. That makes the band 0.23 eV wide at half its height in the cold, and 0.28 eV at 300 K. The two states' parabolas cross 1.4 eV up, which is the classical barrier to capture without light. Any error in DD-RSH-CAM's gap passes into these energies. Stiff modes rule the phonons' mean energy, so the Huang–Rhys factor is a lower bound. This hybrid's light, as it's calculated here, wasn't checked against measurement."]}, "run_times": ["HSE06 single point, with a search for lower states, in our DFT code, 2 runs (48 atoms): 61 to 123 s each on 8 vCPUs (AMD EPYC, Intel Xeon).", "HSE06 relaxation, with a search for lower states, in our DFT code, 6 runs (48 atoms): 26 to 390 s each on 8 vCPUs (AMD EPYC, Intel Xeon).", "HSE06 band edges of the host in our DFT code (8 atoms): 6 s on 16 vCPUs (AMD EPYC).", "HSE06 relaxation of the host's own cell in our DFT code (8 atoms): 13 s on 8 vCPUs (AMD EPYC).", "HSE06 band edges of the host in our DFT code (8 atoms): 11 s on 8 vCPUs (AMD EPYC).", "DD-RSH-CAM single point, with a search for lower states, in our DFT code, 2 runs (48 atoms): 70 to 144 s each on 8 vCPUs (AMD EPYC, Intel Xeon).", "DD-RSH-CAM relaxation, with a search for lower states, in our DFT code, 6 runs (48 atoms): 40 to 412 s each on 8 vCPUs (AMD EPYC, Intel Xeon).", "DD-RSH-CAM band edges of the host in our DFT code (8 atoms): 5 s on 16 vCPUs (AMD EPYC).", "DD-RSH-CAM relaxation of the host's own cell in our DFT code (8 atoms): 17 s on 8 vCPUs (AMD EPYC).", "DD-RSH-CAM band edges of the host in our DFT code (8 atoms): 25 s on 8 vCPUs (Intel Xeon).", "HSE06 single point of a reference in our DFT code, 2 runs (1 to 2 atoms): 11 to 28 s each on 8 vCPUs (AMD EPYC).", "r²SCAN single point, with a search for lower states, in our DFT code, 4 runs (48 atoms): 42 to 78 s each on 8 vCPUs (Intel Xeon).", "r²SCAN single point of a reference in our DFT code, 2 runs (1 to 2 atoms): 2 to 5 s each on 8 vCPUs (AMD EPYC).", "G₀W₀ of the host in our DFT code (8 atoms): 8 s on 16 vCPUs (AMD EPYC).", "G₀W₀ of a doped supercell in our DFT code, 2 runs (48 atoms): 40 to 42 s each on 16 vCPUs (AMD EPYC, Intel Xeon)."]}